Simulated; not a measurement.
{"property": "migration barrier, by several methods", "host": "Si3N4", "host_structure": "β-phase", "defect": "interstitial Hf", "charge": 2, "unpaired_electrons": 2, "definition": "The highest point of the lowest path that was found on which the guest can travel without end in at least one direction, counted from the defect's lowest form (a form is a relaxed local minimum), at a fixed charge and spin. As for diffusion in equilibrium, the path needn't pass through that form, though a guest that starts there has to get out of it first. The guest may take a host atom's site while that atom stays beside it (within 3.3 Å for the lowest form, unless the path has a lower one, and about 4.3 Å on the way, or 0.3 Å more in the larger cell). It leaves out the energy to form the defect, and any trapping at others. That path is r²SCAN's, for travel along [0 0 1]. A rough first look in r²SCAN tried the charges +4, +3 and +2. This one was taken as the lowest of those over part of the gap. It needn't be the stable one at a given Fermi level.", "in_every_method": "The structures are r²SCAN's, in fixed supercells on the host's r²SCAN lattice, and the other methods' values are at those. A method shares the doubts of those that it builds on. There is no zero-point, thermal or spin–orbit term, and the two functionals have no added dispersion term. The number of unpaired electrons is held. A charged cell has a uniform background, and no correction, which would nearly cancel in a barrier.", "check_against_measurements": "Only the two functionals were set against measurements of anything like this defect. The search can miss a lower form or path, which no later method would mend, and a measured barrier can include trapping or be along a harder direction.", "methods": [{"method": "r²SCAN", "program": "dft", "how": "Plane-wave PAW DFT, on the host's r²SCAN lattice, with the supercell fixed and all atoms free. Forms were relaxed from many starts and joined by climbing-image elastic bands, in r²SCAN at 420 eV, in 126 sites with one mean-value k-point. The search then went on from its low forms and hops in 280 sites with the Γ point. In all it took 70 relaxations and 41 bands in r²SCAN. r²SCAN's barrier is from single points on the deciding structures, at 520 eV with one mean-value k-point. Those runs were made earlier, and aren't among the times below.", "known_error": "It missed 10 loosely measured barriers of interstitials, most in nitrides, by 0.43 eV on average (at worst 1.15 too low).", "barrier_eV": 0.63}, {"method": "HSE06", "program": "dft", "how": "r²SCAN's value, plus the change from r²SCAN to HSE06 in self-consistent single points, in 126 sites at 520 eV with one mean-value k-point.", "known_error": "With its own structures it did about as well as r²SCAN on those.", "barrier_eV": 0.68}, {"method": "RPA+ on r²SCAN's orbitals", "program": "dft", "how": "r²SCAN's value, plus the change from r²SCAN to exact exchange with random-phase correlation and a local short-range correction, evaluated once on r²SCAN's orbitals. That is for the whole cell of 126 sites at 500 eV, without the cores' correlation, at the one k-point (½, ½, 0).", "known_error": "It wasn't checked on this sort of defect, and was no nearer than r²SCAN to other guests' measured barriers. Another k-point moved its change by up to 0.24 eV in a test with a small gap, and by 0.03 or less in four others.", "barrier_eV": 0.57, "each_run_with_its_scf": ["36.9 minutes on 32 vCPUs, with 33 GiB", "36.2 minutes on 32 vCPUs, with 33 GiB"]}, {"method": "RPA+ on HSE06's orbitals", "program": "dft", "how": "HSE06's value, plus the change from HSE06 to exact exchange with random-phase correlation and a local short-range correction, evaluated once on HSE06's orbitals. That is for the whole cell of 126 sites at 500 eV, without the cores' correlation, at the one k-point (½, ½, 0).", "known_error": "It wasn't checked on this sort of defect, and was no nearer than r²SCAN to other guests' measured barriers. Other k-points moved its change by up to 0.05 eV in five hops in Si and Ge.", "barrier_eV": 0.58, "each_run_with_its_scf": ["46.1 minutes on 32 vCPUs, with 43 GiB", "42.5 minutes on 60 vCPUs, with 44 GiB"]}, {"method": "CCSD(T) embedded in RPA+", "program": "dft", "how": "The value in RPA+ on HSE06's orbitals, plus the change when coupled cluster with singles, doubles and perturbative triples replaces it for a region around the defect, in the same cell and at the same k-point. It keeps about 8 to 11 virtual natural orbitals for each occupied one, with an MP2 correction for more. The rest of the crystal stays in RPA+.", "known_error": "It wasn't checked on this sort of defect, and was no nearer than r²SCAN to other guests' measured barriers. A larger region or more virtual orbitals moved it by up to 0.03 eV in five simple closed-shell hops.", "why_null": "It wasn't run, since a region of whole shells, with all the nearest neighbours of the atoms that change, would have over about 33 occupied orbitals, the limit that was set for these machines' memory.", "barrier_eV": null}], "structures": {"about": "r²SCAN's places in the smaller cell, in Å, of the atoms near the change, at the minimum and then at the saddle, where like atoms are paired by nearness. The saddle needn't lie beside the minimum, so the arrows needn't show a single hop, and an atom's periodic image may be nearer to the guest than the place that is shown.", "unit_cell_ang": [[7.605, 0.0, 0.0], [-3.803, 6.587, 0.0], [0.0, 0.0, 2.906]], "supercell_ang": [[0.0, 0.0, 8.717], [0.0, 13.173, 0.0], [-11.408, -6.587, 0.0]], "atoms": ["Hf 0.00 0.00 0.00 → 0.15 0.16 -0.73", "N 1.32 1.89 -0.72 → 1.37 2.04 -0.73", "N 0.98 -2.09 -0.72 → 0.98 -2.07 -0.73", "N -2.30 0.20 -0.72 → -2.26 0.16 -0.73", "N 2.30 -0.20 0.72 → 2.31 -0.19 0.68", "N -0.98 2.09 0.72 → -0.96 2.10 0.68", "N -1.32 -1.89 0.72 → -1.41 -2.03 0.72", "N 2.40 -0.20 -2.19 → 2.31 -0.19 -2.13", "N -1.02 2.18 -2.19 → -0.96 2.10 -2.14", "Si -0.24 2.73 -0.75 → -0.24 2.85 -0.73", "Si 2.49 -1.16 -0.75 → 2.54 -1.20 -0.73", "Si -2.49 1.16 0.75 → -2.44 1.14 0.74", "Si 2.25 1.57 0.75 → 2.24 1.58 0.75", "Si 0.24 -2.73 0.75 → 0.20 -2.69 0.75", "Si -2.25 -1.57 -0.75 → -2.28 -1.63 -0.73", "Si 2.23 1.52 -2.20 → 2.23 1.58 -2.20", "N -1.37 -1.97 -2.19 → -1.41 -2.03 -2.17", "Si -2.43 1.17 -2.20 → -2.44 1.14 -2.20", "Si 0.21 -2.69 -2.20 → 0.20 -2.69 -2.20", "N 1.37 1.97 2.19 → 1.39 1.99 2.19", "N -2.40 0.20 2.19 → -2.39 0.19 2.18", "N 1.02 -2.18 2.19 → 1.00 -2.17 2.18"]}, "run_times": ["r²SCAN single point, in the DFT code, 2 runs (127 atoms): 17 to 20 s each on 16 vCPUs (AMD EPYC).", "HSE06 single point, in the DFT code, 2 runs (127 atoms): 107 to 114 s each on 16 vCPUs (AMD EPYC).", "RPA+ single point on r²SCAN's orbitals, in the DFT code, 2 runs (127 atoms): 2,172 to 2,216 s each on 32 vCPUs (AMD EPYC).", "RPA+ single point on HSE06's orbitals, in the DFT code (127 atoms): 2,770 s on 32 vCPUs (AMD EPYC).", "RPA+ single point on HSE06's orbitals, in the DFT code, with no result (127 atoms): 1,284 s on 32 vCPUs (AMD EPYC).", "RPA+ single point on HSE06's orbitals, in the DFT code (127 atoms): 2,548 s on 60 vCPUs (Intel Xeon)."]}